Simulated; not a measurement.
{"material": "amorphous C₃₈B₃₄Si₂₈ at 2.035 g/cm³", "family": "covalent amorphous films", "design": {"base": "Si", "second": "C", "second_percent": 38, "third": "B", "third_percent": 34, "fourth": null, "fourth_percent": 0, "packing": 78}, "nominal_atomic_percent": {"B": 34.0, "C": 38.0, "Si": 28.0}, "method": "One cell of this glass, which learned potentials quenched from the melt and DFT then relaxed. One cell's values scatter about the glass's. Springs hindered gas molecules from forming while it was hot, and where there is Si they also hinder any O from bonding to C or H. The density is an input. So fast a quench leaves far more dangling bonds than a real film has, and the composition may really crystallise or unmix. VASP then calculated the cells in r²SCAN+rVV10 at one k-point, without spin. A cell counts as relaxed if no force is over 0.15 eV/Å. A learned potential proposes how the ions follow a strain or a field, and directions in which it slides are pinned. That can leave one cell's modulus a fifth too high. The moduli are Voigt's averages, an upper bound. Neighbours are counted within 0.4 Å of the sum of their covalent radii but not across four-membered rings, and their means are over the atoms other than hydrogen. The mean bond length averages each kind of bond's median, and leaves out bonds to hydrogen. The formation energy is from the elements' crystals and molecules, whose runs had their own cutoff and k-meshes, with no correction. The electrons' responses are plain r²SCAN's. The spectrum is of independent electrons on a finer mesh, with the empty bands raised by HSE06's shift. The index is at 633 nm, from ε∞ in a finite field, with that spectrum's dispersion. A defect's absorption can pull a cell's index below √ε∞.", "check_against_measurements": {"summary": "Against measurements on deposited films, at their measured densities, this method's mean error, and its root-mean-square error in a change, were: Young's modulus 15% high and 31% (9 cases, and 4 with no value); index 31% high and 76% (10 cases, and 7 with no value); dielectric constant κ 4% low and 23% (13 cases, and 1 with no value). Over amorphous materials of all sorts, they were 1% high and 2% for 50 bond lengths, and 1% high and 13% for 53 coordination numbers. The index did no better than predicting no change. No formation energy or thermal conductivity was compared.", "properties": {"Young's modulus": {"bar": "missed, with an error in a change of 31%, against a bar of 22% and 143% for predicting no change", "least_change_taken_as_resolved": "37%"}, "dielectric constant κ": {"bar": "missed, with an error in a change of 23%, against a bar of 15% and 40% for predicting no change", "least_change_taken_as_resolved": "27%"}, "mean bond length": {"bar": "missed, with an error in a change of 2.7% among films, against a bar of 2% and 22% for predicting no change", "least_change_taken_as_resolved": "4%"}, "mean coordination number": {"bar": "missed, with an error in a change of 13% (15% among films), against a bar of 10% and 69% for predicting no change", "least_change_taken_as_resolved": "17%"}}, "failed": {"refractive index": "an error in a change of 76%, against a bar of 3.5% and 18% for predicting no change"}}, "atoms_in_the_cell": {"B": 34, "C": 38, "Si": 28}, "density_g_per_cm3": 2.035, "youngs_modulus_gpa": 147.368, "mean_coordination": 3.72, "mean_bond_length_angstrom": 1.811, "formation_energy_ev_per_atom": 0.352, "pressure_gpa": -6.209, "bulk_modulus_gpa": 79.105, "shear_modulus_gpa": 61.945, "failures": [], "structure_from_the_learned_potential": {"cubic_cell_side_angstrom": 10.953, "positions_angstrom": {"B": [[1.13, 1.509, 4.387], [1.432, 10.187, 10.777], [5.662, 4.184, 1.598], [0.042, 7.919, 6.358], [10.59, 5.194, 2.344], [5.256, 8.737, 9.85], [7.216, 2.838, 0.576], [0.709, 6.636, 4.315], [9.498, 7.63, 8.087], [3.65, 1.175, 0.796], [4.28, 0.043, 8.654], [7.545, 3.118, 3.331], [3.246, 9.639, 9.285], [2.314, 2.428, 3.736], [1.268, 4.045, 3.97], [8.061, 7.947, 0.032], [0.72, 8.989, 8.626], [8.115, 2.143, 6.436], [5.542, 7.847, 0.466], [9.64, 2.335, 1.85], [9.288, 6.574, 0.638], [4.576, 10.378, 10.332], [7.326, 3.372, 5.04], [6.666, 9.047, 0.113], [9.607, 1.156, 0.32], [0.739, 3.546, 8.592], [7.333, 3.366, 8.917], [6.504, 1.763, 8.965], [8.346, 5.808, 9.136], [5.803, 0.292, 9.112], [0.915, 3.294, 6.573], [0.523, 0.351, 2.196], [10.728, 10.871, 9.574], [2.864, 3.217, 8.148]], "C": [[6.752, 3.372, 2.011], [9.118, 10.127, 2.911], [8.617, 6.392, 7.69], [0.681, 2.907, 5.074], [3.123, 10.527, 7.897], [8.37, 6.651, 10.362], [6.355, 2.881, 10.142], [0.11, 7.695, 8.002], [0.493, 3.584, 10.119], [4.523, 4.729, 0.821], [8.655, 0.65, 5.879], [10.159, 5.269, 0.962], [0.054, 10.421, 8.082], [1.673, 2.463, 7.716], [8.652, 3.635, 5.91], [0.312, 0.338, 3.837], [9.481, 10.681, 10.568], [6.209, 10.027, 9.898], [1.89, 8.942, 9.826], [2.551, 3.731, 3.216], [0.112, 5.192, 3.73], [0.284, 4.498, 7.425], [3.817, 4.081, 8.731], [4.199, 10.834, 0.833], [1.129, 6.861, 5.794], [9.939, 8.851, 5.597], [1.071, 8.107, 3.634], [6.155, 8.789, 1.638], [8.763, 2.439, 0.551], [8.634, 4.243, 9.093], [3.065, 2.457, 0.425], [0.968, 10.029, 1.343], [8.519, 8.971, 8.08], [7.108, 2.382, 7.702], [1.183, 0.558, 9.988], [9.06, 7.996, 1.306], [9.058, 2.5, 3.283], [10.898, 1.543, 1.341]], "Si": [[9.284, 4.663, 7.36], [9.644, 3.838, 10.6], [9.964, 9.643, 1.238], [5.954, 2.432, 6.135], [5.029, 7.802, 7.945], [9.379, 0.74, 4.012], [4.542, 3.44, 10.307], [1.047, 5.153, 0.22], [5.038, 0.285, 5.103], [2.128, 7.356, 0.031], [1.202, 2.074, 0.025], [3.563, 5.921, 8.6], [8.051, 8.391, 5.04], [4.472, 9.629, 2.147], [8.134, 9.701, 9.721], [3.894, 9.538, 6.47], [4.299, 6.402, 10.951], [10.683, 9.468, 4.021], [1.181, 6.176, 7.528], [1.957, 8.614, 2.063], [9.944, 3.57, 4.569], [2.882, 4.03, 1.456], [7.887, 8.661, 2.634], [7.353, 7.691, 7.184], [1.572, 0.605, 8.18], [9.544, 10.156, 6.913], [7.172, 10.538, 5.419], [2.019, 8.425, 5.288]]}}, "structure_relaxed_by_dft": {"cubic_cell_side_angstrom": 10.953, "positions_angstrom": {"B": [[1.157, 1.503, 4.344], [1.438, 10.194, 10.817], [5.642, 4.209, 1.601], [0.169, 8.034, 6.34], [10.553, 5.186, 2.323], [5.238, 8.768, 9.794], [7.196, 2.886, 0.587], [0.729, 6.6, 4.339], [9.571, 7.661, 8.019], [3.653, 1.197, 0.832], [4.237, 0.099, 8.759], [7.562, 3.136, 3.346], [3.296, 9.613, 9.327], [2.349, 2.438, 3.716], [1.253, 4.066, 3.996], [8.042, 7.972, 0.016], [0.765, 8.954, 8.656], [8.057, 2.169, 6.405], [5.501, 7.864, 0.434], [9.635, 2.335, 1.846], [9.249, 6.584, 0.61], [4.556, 10.444, 10.391], [7.378, 3.335, 5.053], [6.617, 9.094, 0.102], [9.591, 1.159, 0.317], [0.77, 3.498, 8.605], [7.305, 3.41, 8.924], [6.502, 1.801, 8.981], [8.366, 5.825, 9.132], [5.782, 0.374, 9.165], [0.926, 3.26, 6.553], [0.501, 0.351, 2.202], [10.713, 10.876, 9.563], [2.827, 3.139, 8.143]], "C": [[6.748, 3.421, 2.034], [9.11, 10.114, 2.9], [8.709, 6.392, 7.691], [0.71, 2.895, 5.058], [3.196, 10.455, 7.895], [8.31, 6.671, 10.352], [6.343, 2.94, 10.159], [0.176, 7.694, 8.0], [0.491, 3.576, 10.124], [4.49, 4.745, 0.82], [8.575, 0.639, 5.866], [10.117, 5.272, 0.939], [0.035, 10.39, 8.09], [1.633, 2.37, 7.705], [8.699, 3.66, 5.908], [0.291, 0.34, 3.846], [9.474, 10.679, 10.564], [6.213, 10.05, 9.829], [1.898, 8.949, 9.875], [2.515, 3.763, 3.213], [0.068, 5.157, 3.715], [0.327, 4.447, 7.448], [3.735, 4.038, 8.759], [4.246, 10.876, 0.901], [1.193, 6.766, 5.775], [9.929, 8.839, 5.584], [1.052, 8.09, 3.664], [6.173, 8.798, 1.621], [8.736, 2.435, 0.543], [8.62, 4.257, 9.101], [3.02, 2.453, 0.442], [0.958, 10.033, 1.369], [8.538, 8.964, 8.056], [7.102, 2.42, 7.705], [1.18, 0.536, 9.985], [9.056, 7.994, 1.298], [9.06, 2.503, 3.274], [10.874, 1.546, 1.343]], "Si": [[9.341, 4.647, 7.374], [9.644, 3.832, 10.613], [9.968, 9.635, 1.249], [5.873, 2.553, 6.177], [5.054, 7.798, 7.883], [9.365, 0.739, 4.0], [4.507, 3.437, 10.327], [1.024, 5.159, 0.21], [4.99, 0.133, 4.87], [2.132, 7.38, 0.097], [1.174, 2.05, 0.016], [3.608, 5.908, 8.575], [8.088, 8.326, 5.039], [4.54, 9.723, 2.292], [8.112, 9.692, 9.695], [3.89, 9.465, 6.4], [4.274, 6.414, 10.898], [10.706, 9.457, 4.035], [1.199, 6.15, 7.508], [1.973, 8.629, 2.137], [9.963, 3.586, 4.557], [2.853, 4.046, 1.451], [7.884, 8.64, 2.643], [7.388, 7.65, 7.195], [1.602, 0.509, 8.179], [9.538, 10.133, 6.888], [7.161, 10.464, 5.336], [1.941, 8.47, 5.401]]}}, "run_times": ["melt and quenches on learned NEPs in LAMMPS, and an anneal on PET-MAD-S 1.6, 6 runs (100 atoms): 2,612 to 4,372 s each on 4 vCPUs (AMD EPYC, Intel Xeon).", "r²SCAN+rVV10 relaxation in VASP, 6 runs (100 atoms): 511 to 1,125 s each on 16 vCPUs (AMD EPYC, Intel Xeon).", "r²SCAN response to a field in VASP, 4 runs (100 atoms): 898 to 2,786 s each on 16 vCPUs (AMD EPYC, Intel Xeon).", "a step, with no result: 5,563 s on 16 vCPUs (Intel Xeon).", "r²SCAN+rVV10 force constants in VASP, 4 runs (100 atoms): 370 to 1,082 s each on 16 vCPUs (AMD EPYC, Intel Xeon).", "r²SCAN+rVV10 elastic constants in VASP, 6 runs (100 atoms): 654 to 1,457 s each on 16 vCPUs (AMD EPYC, Intel Xeon).", "HSE06 levels in VASP, 4 runs (100 atoms): 70 to 105 s each on 16 vCPUs (AMD EPYC, Intel Xeon).", "r²SCAN optical spectrum in VASP, 4 runs (100 atoms): 336 to 419 s each on 16 vCPUs (AMD EPYC, Intel Xeon)."]}